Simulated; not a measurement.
{"formula": "TaV5Cr6", "space_group": "Cmmm", "property": "relaxed structure and formation energy", "method": {"name": "r²SCAN", "program": "dft", "known_error": "On magnetic metals in our tests, it missed measured formation enthalpies by 0.08 eV per atom and volumes by 2% on average. Its competing phases and elements may have used any of our builds. Put on one zero, their energies agreed within 0.13 meV per atom in nine of ten, but about one magnetic run in fifty ended in another state."}, "notes": ["A learned potential took the relaxation's first steps, and DFT finished it. No distortion of lower symmetry was looked for, except any that an order of spins or orbitals brings, so the crystal may be unstable against one.", "The values with spin–orbit coupling rest on a further run, with no atom moved and the spins started along c. All the others leave it out.", "The hull is built from a list of measured and predicted phases of these elements, in the same method. Most of those were relaxed by a learned potential and then loosely by DFT, which in a few left the potential's cell as it was.", "In our tests the cohesive energies of 22 transition metals missed by 0.4 eV per atom on average, and a compound carries its elements' errors in proportion.", "The states at the Fermi level are averaged over about 0.1 eV.", "A label such as V1 counts that element's sites, in the structure's order.", "The formation energy is relative to bcc Ta, bcc V and antiferromagnetic bcc Cr.", "Our list of phases has no other structure of this formula, so none was compared.", "r²SCAN puts the magnetic metals Cr, Fe and Co too low in energy beside many of their compounds, so one that has been made can seem unstable, most of all where that element is among its competing phases. In our tests, the formation energies of CoSb, Co₂P, Zr₂Co, HfCo₂, FeGe, FeSi and Cr₃Si lay about 0.1 to 0.2 eV per atom above measured ones, but those of Pt's alloys with Cr or Fe (CrPt₃, FePt, FePt₃ and Fe₃Pt) lay about as far below.", "r²SCAN can give a metal moments that are too large, or that the real one lacks, and can choose the wrong order."], "structure": {"cell": {"a": 4.216, "b": 12.633, "c": 5.967}, "sites": [["Ta", "2a", 0, 0, 0], ["V", "2d", 0, 0, 0.5], ["V", "4i", 0, 0.333, 0], ["V", "4j", 0, 0.3333, 0.5], ["Cr", "4l", 0, 0.5, 0.2582], ["Cr", "8n", 0, 0.17, 0.2545]], "relaxed_in": "r²SCAN", "before_relaxation": {"source": "a calculated one from the Alexandria database", "space_group": "Cmmm", "cell": {"a": 4.167, "b": 12.499, "c": 5.91}, "sites": [["Ta", "2a", 0, 0, 0], ["V", "2d", 0, 0, 0.5], ["V", "4i", 0, 0.3307, 0], ["V", "4j", 0, 0.3327, 0.5], ["Cr", "4l", 0, 0.5, 0.2578], ["Cr", "8n", 0, 0.1701, 0.2537]]}}, "values": {"formation_energy_eV_per_atom": 0.052, "energy_above_hull_meV_per_atom": 87, "cohesive_energy_eV_per_atom": 4.3, "band_gap_eV": 0.0, "states_at_fermi_level_per_eV_per_atom": 0.91, "unenhanced_sommerfeld_coefficient_mJ_per_K2_per_mol_of_atoms": 2.15, "density_g_per_cm3": 7.81, "volume_Å3_per_atom": 13.24, "magnetic_order": "ferrimagnetic", "kind_of_order_is_decided_in_this_method": true, "net_moment_μB_per_formula_unit": 4.39, "formation_energy_with_spin_orbit_eV_per_atom": 0.05, "band_gap_with_spin_orbit_eV": 0.0, "states_at_fermi_level_with_spin_orbit_per_eV_per_atom": 0.9, "dimensions_of_bonding": 3, "is_polar": false, "nearest_neighbours_Å": {"V–Cr": 2.53, "Ta–Cr": 2.61}, "neighbours": {"Ta": "8 Cr (4 at 2.61 and 4 at 2.63 Å) and 6 V at 2.98 Å", "V1": "8 Cr (4 at 2.55 and 4 at 2.60 Å), 4 V at 2.98 Å and 2 Ta at 2.98 Å", "V2": "8 Cr (2 at 2.56, 4 at 2.60 and 2 at 2.61 Å), 4 V (2 at 2.97 and 2 at 2.98 Å) and 2 Ta at 2.98 Å", "V3": "8 Cr (2 at 2.53, 2 at 2.55 and 4 at 2.57 Å) and 6 V at 2.98 Å", "Cr1": "6 V (4 at 2.55 and 2 at 2.61 Å), 2 Ta at 2.61 Å and 6 Cr (1 at 2.89, 4 at 3.01 and 1 at 3.08 Å)", "Cr2": "7 V at 2.53 to 2.60 Å, 1 Ta at 2.63 Å and 6 Cr at 2.92 to 3.04 Å"}, "lowest_mixture_of_other_formulas": [{"formula": "Cr", "share_of_atoms": 0.458}, {"formula": "V", "share_of_atoms": 0.292}, {"formula": "Ta2V3Cr", "space_group": "R-3m", "share_of_atoms": 0.25, "formation_energy_eV_per_atom": -0.139, "structure_is_by_analogy": true}], "energy_above_that_mixture_meV_per_atom": 87}, "run_times": {"relaxation_and_ground_state": ["The learned potential PET-OMat, first guess at the structure, which DFT may not use (12 atoms): 10 s on 4 vCPUs (AMD EPYC).", "r²SCAN single point, 2 runs (12 atoms, spin-polarised): 62 s (72 k-points) and 3.0 min (200 k-points, light settings) on 4 vCPUs (Intel Xeon).", "r²SCAN relaxation, 6 runs (spin-polarised): from 15 s (12 atoms, 270 k-points, 6 steps) to 2.1 min (12 atoms, 270 k-points, 7 steps) on 16 vCPUs, summing to 8.5 min.", "r²SCAN single point, 67 runs (12 atoms, light settings): from 10 s (192 k-points) to 1.8 min (192 k-points, spin-polarised) on 4 vCPUs, summing to 63 min.", "r²SCAN single point, 29 runs (spin-polarised): from 10 s (12 atoms, 192 k-points, light settings) to 82 s (12 atoms, 560 k-points) on 16 vCPUs, summing to 10 min.", "r²SCAN single point with band energies (12 atoms, 540 k-points, bands at 244 k-points, spin-polarised): 19 s on 16 vCPUs (AMD EPYC).", "r²SCAN single point with density of states (12 atoms, 144 k-points, 1,152-point k-mesh for the density of states, spin-polarised): 31 s on 16 vCPUs (Intel Xeon).", "r²SCAN+SOC single point with density of states (12 atoms, 144 k-points, 1,152-point k-mesh for the density of states): 96 s on 16 vCPUs (Intel Xeon).", "Together these used 10 vCPU-hours."]}}